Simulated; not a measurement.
{"formula": "TlLaSeS", "space_group": "R3m", "property": "effective masses", "method": {"name": "r²SCAN+rVV10 without spin–orbit coupling or phonons, as the bare bands' conductivity masses, averaged over each edge's carriers at 300 K", "program": "The DFT code and BoltzTraP2 26.3.1", "known_error": "In our tests against HSE06 with spin–orbit coupling, r²SCAN's mean masses were 8% off for the electrons of 12 semiconductors and 13% off for the holes of nine, which were mostly too light."}, "notes": ["A carrier's mass is the harmonic mean over directions.", "The distance to the next band is the least at one k-point, among the states within 0.1 eV of the edge.", "Spin–orbit coupling on its heavy atoms can change the masses markedly.", "Coordinates of k are in the reciprocal axes of the conventional cell.", "The remaining notes are on the crystal's structure and ground state.", "The gap in r²SCAN+rVV10 is typically 20 to 30% too narrow, by our tests."], "values": {"electron_mass_mₑ": 1.6, "electron_masses_by_direction_mₑ": {"in the ab plane": 1.5, "along c": 1.8}, "electron_density_of_states_mass_mₑ": 5.4, "effective_density_of_conduction_states_at_300_K_per_cm3": 3.1e+20, "conduction_bottom_at": "zone-boundary point k = (0, 0.5, 1)", "distance_to_the_next_conduction_band_eV": 0.2, "hole_mass_mₑ": 0.41, "hole_masses_by_direction_mₑ": {"in the ab plane": 0.55, "along c": 0.28}, "hole_density_of_states_mass_mₑ": 0.42, "effective_density_of_valence_states_at_300_K_per_cm3": 6.8e+18, "valence_top_at": "zone-boundary point k = (0, 0, 1.5)", "distance_to_the_next_valence_band_eV": 0.93}, "structure": {"cell": {"a": 4.322, "c": 22.451}, "sites": [["Tl", "3a", 0, 0, 0], ["La", "3a", 0, 0, 0.4967], ["Se", "3a", 0, 0, 0.2398], ["S", "3a", 0, 0, 0.7657]], "relaxed_in": "r²SCAN+rVV10", "starting_structure": "a calculated one from the Open Quantum Materials Database"}, "ground_state": {"method": "r²SCAN+rVV10", "program": "dft", "energy_above_hull_meV_per_atom": 23, "magnetic_order": "none"}, "run_times": {"this_property": ["r²SCAN+rVV10 single point with band energies, 6 runs (4 atoms, 81 k-points): from 8 s (bands at 50 k-points) to 26 s (bands at 320 k-points) on 4 vCPUs, summing to 1.8 min.", "BoltzTraP2, band interpolation and Boltzmann transport (4 atoms, 3 bands, 612 irreducible k-points): 32 s on 4 vCPUs (AMD EPYC).", "Together these used 9.3 vCPU-minutes."]}}